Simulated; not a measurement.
{"formula": "K2AgMgBr5", "space_group": "Cmc2_1", "property": "spin–orbit splittings at the band edges", "method": {"name": "r²SCAN with spin–orbit coupling", "program": "dft", "known_error": "In our tests on 11 semiconductors with no atom heavier than tellurium, r²SCAN's split-off energies were typically 5% under the measured ones (in Carrier and Wei, arXiv:cond-mat/0403409), while its gaps are usually too narrow, and its spin splittings have had only one test against measurement (Sakano et al., arXiv:1205.3005)."}, "notes": ["The bands, and so the gap, were made self-consistent with spin–orbit coupling, with no atom moved.", "Coordinates of k are in the reciprocal axes of the conventional cell.", "The remaining notes are on the crystal's structure and ground state.", "r²SCAN+rVV10 puts Cu's and Ag's filled d levels too high, so such a compound's gap is typically 1 to 2 eV too narrow, and can close."], "caution": "The crystal's structure or ground state is in some doubt; see the notes after the results.", "values": {"r²SCAN_gap_without_the_coupling_eV": 3.43, "r²SCAN_gap_with_the_coupling_eV": 3.4, "valence_top_at": "near k = (0.03, 0.01, 0.02)", "conduction_bottom_at": "Γ", "valence_spin_splitting_meV": 4, "valence_spin_splitting_coefficient_α_eV_Å": 0.09, "conduction_spin_splitting_meV": 0, "conduction_spin_splitting_coefficient_α_eV_Å": "under 0.05"}, "structure": {"cell": {"a": 4.337, "b": 19.261, "c": 12.506}, "sites": [["K", "4a", 0, 0.1075, 0], ["K", "4a", 0, 0.1287, 0.3746], ["Ag", "4a", 0, 0.2307, 0.7059], ["Mg", "4a", 0, 0.4081, 0.1589], ["Br", "4a", 0, 0.0388, 0.7339], ["Br", "4a", 0, 0.3153, 0.3315], ["Br", "4a", 0, 0.2951, 0.0464], ["Br", "4a", 0, 0.3664, 0.6883], ["Br", "4a", 0, 0.4794, 0.9838]], "relaxed_in": "r²SCAN+rVV10", "starting_structure": "a calculated one from the Alexandria database"}, "ground_state": {"method": "r²SCAN+rVV10", "program": "dft", "energy_above_hull_meV_per_atom": 31, "magnetic_order": "none"}, "notes_on_the_results": {"notes": ["Without the coupling, neither edge is a threefold level that lies clear of the other bands, so no split-off energy is given.", "Spins at the valence edge: the band's two branches lie 4.1 meV apart. The edge lies 0.051 Å⁻¹ from Γ, where time reversal makes them meet, and 3.7 meV higher than the band there. Near Γ they part by 2αk, with a linear coefficient α of 0.09 eV Å along [1 0 0], under 0.05 along [0 1 0], and next to nothing at right angles to both. The spins keep mostly to one axis, along [0 1 0]. Their component along it makes up 92% of their squared length, with each direction of k weighted by its splitting squared. But the spin–orbit field that splits the branches keeps less to one axis than the spins do, since they follow it more fully along some axes than along others. The field's share, which is the largest α² over the sum of α² along α's three principal axes, is 81%, and counts as the overall share. Rashba's pattern makes up 78% of the spins' squared length, with the same weights.", "Spins at the conduction edge: the band's two branches lie within 1 meV of each other. Near Γ they have no splitting that is linear in k, or one with a coefficient under 0.05 eV Å. The fit gives about 0.019, which is too small to be resolved here.", "The remaining notes are on the crystal's structure and ground state.", "The crystal's relaxation moved far from the starting structure."]}, "run_times": {"this_property": ["r²SCAN single point, 2 runs (18 atoms): 24 s (20 k-points) and 61 s (80 k-points) on 4 vCPUs (Intel Xeon).", "r²SCAN single point with band energies (18 atoms, 20 k-points, bands at 48 k-points): 22 s on 16 vCPUs (Intel Xeon).", "r²SCAN single point with band energies (18 atoms, 20 k-points, bands at 4 k-points): 25 s on 4 vCPUs (Intel Xeon).", "r²SCAN+SOC single point with band energies (18 atoms, 20 k-points, with a search for the band edges over many further k-points): 2.5 min on 16 vCPUs (Intel Xeon).", "Together these used 54 vCPU-minutes."]}}